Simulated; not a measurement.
{"material": "amorphous Ti₀.₉Sm₀.₁O₁.₉₅ on Si", "family": "amorphous insulators on silicon, germanium and other cubic channels", "design": {"channel": "Si", "host": "Ti", "guest": "Sm", "share": 0.1, "nitrogen": 0}, "what": "band alignment of amorphous Ti₀.₉Sm₀.₁O₁.₉₅ and Si(001), as the mean of 10 stacks", "method": "A stack is periodic, with two abrupt interfaces on Si(001), and has no native oxide, interlayer or hydrogen. No fixed charge is added. The insulator has just enough extra anions to take the electrons of the faces' cut bonds. The insulator was melted and quenched between the faces by the learned potential PET-MAD, with every mass set to 25 u, under restraints that keep the channel whole, its back bonds free of anions, the anions apart and the film unpolarised. Then r²SCAN relaxed it for up to about eight steps at one k-point, with the channel's inner planes held, and lined up the two sides by the potentials at their atoms. The insulator's edges are medians over 6 cells of the glass alone, which PET-MAD quenched and r²SCAN relaxed. They are from PBE0 with 1/ε∞ of exact exchange, in one snapshot of PET-MAD's zero-point and 300 K vibrations. The channel's edges are HSE06's at r²SCAN's lattice, with the valence edge raised as spin–orbit coupling raises r²SCAN's. The code is our DFT code, but for the channel's lattice and spin–orbit shift and the glass's ε∞, which are VASP's. VASP is version 6.6.1, in our patched build r9 for the channel, and our patched build r10 for the permittivity. Stacks and cells of the glass are tested by their structures, with limits of our own, and those that fail are left out of the means. A stack fails if no chain of bonds leads through its insulator, if it holds a molecule of N₂, or if it partly crystallised. A cell of the glass fails for either of the last two reasons, and also counts as partly crystallised if neighbouring cations' bond-order vectors q₆ overlap by over 0.5 on average. One with a bond between two anions is also run in r²SCAN on 2×2×2 k-points, and fails unless it has a gap of at least 0.5 eV there. Any that fail several tests are counted under only one. The method's own check against measurements was made without these tests. In 4 of the 6 cells of the glass that count, the conduction edge passes over a different number of empty levels in the snapshot than at rest, so its shift with the vibrations is partly a change of level. PET-MAD gives forces in two ways, as the gradient of its energy and by a quicker direct prediction, which needn't agree with it. The glass alone was quenched with the gradient. The stacks, and the glasses in the method's own check against measurements, were quenched with the direct forces. On average, the middles of the stacks' films are 97% as dense as the glass. The optical permittivity is from r²SCAN in VASP.", "check_against_measurements": {"summary": "This method failed its check, against internal photoemission from one group on 12 channels and photoemission from seven groups on silicon. Between channels, a change in the insulator's conduction edge over the channel's valence edge was 0.68 eV off (root mean square), where 0.5 was allowed and predicting no change gives 0.70. A change of insulator was 0.69 eV off for electrons, against 0.64, and 0.87 for holes, against 0.92. Without silica, both were about twice as far off as predicting no change. Against internal photoemission, the conduction edges of insulators other than silica lay 0.5 eV too low on silicon, on average, and 0.5 eV too high on germanium. Barriers for holes were 0.7 eV too high on average, and Al₂O₃'s and HfO₂'s on silicon 0.9 to 2.3 eV too high. Nine of the alloy channels weren't compared, SiGe among them. The channel's gap, which the barrier for electrons subtracts, is unchecked, as are the density, the permittivity and the bonds.", "properties": {}}, "known_limit": "Where our DFT code holds a lanthanide's 4f shell in the core, it uses pslibrary's PAW files with an added f projector. That projector was set by agreement with VASP, so a repeat in VASP isn't wholly independent.", "caveats": ["The potential feels no long-range field, and it sets where the ions near the interface end up, and so the interface's dipole. Melting eight pairs again in r²SCAN moved their mean barriers by up to 0.7 eV, and the standard errors leave that out.", "A stack has a gap if r²SCAN gives it over 0.3 eV at its one k-point. The others are averaged in, and the mean is unsound if they are the majority.", "The learned potential treated Sm as Y. DFT has Sm with its 4f shell in the core, so the edges leave out any 4f levels.", "By our own rule, a cell is partly crystallised if its cations' strongest Bragg peak is over half a perfect crystal's. Glassy ones have 0.15 to 0.4 of it, and some lie between.", "The hybrid's gaps of these glasses can miss those of real films by about 2 eV either way. Silica's is 9.9 eV against a measured 8.9 (Afanas'ev and Stesmans, 2000)."], "against_photoemission": "This very pair wasn't compared. In the check's TiO₂ on Si, the barrier for holes is 1.13 eV above one group's measured value. This design may miss by another amount.", "percent_of_stacks_with_a_gap": 50.0, "channel_gap_ev": 1.117, "values": {"electron_barrier_ev": 0.312, "hole_barrier_ev": 3.516, "insulator_gap_ev": 4.945, "density_g_cm3": 3.687, "optical_permittivity": 4.392}, "standard_errors_of_sampling": {"electron_barrier_ev": 0.08, "hole_barrier_ev": 0.082, "insulator_gap_ev": 0.126, "density_g_cm3": 0.057, "optical_permittivity": 0.078}, "standard_deviation_between_stacks_ev": 0.157, "with_the_glass_edges_from": {"r2scan": {"electron_barrier_ev": -0.522, "hole_barrier_ev": 2.784}, "hse06": {"electron_barrier_ev": 0.015, "hole_barrier_ev": 3.435}, "dielectric_dependent_pbe0_at_rest": {"electron_barrier_ev": 0.322, "hole_barrier_ev": 3.716}}, "tests_of_the_structures": {"stacks": {"calculated": 10, "passed": 10}, "cells_of_the_glass": {"calculated": 6, "passed": 6}}, "definitions": "The barrier for holes is the channel's valence edge less the insulator's, and that for electrons is the insulator's conduction edge less the channel's. By our own rule, the glass's valence edge passes over one filled level for every 20 anions, which in oxides usually puts it 0.2 to 0.7 eV under the highest, and with nitrogen can put it further. Its conduction edge passes over up to as many empty levels that are spread over fewer than ten atoms.", "run_times": ["r²SCAN and HSE06 on the channel's crystal in our DFT code (8 atoms): 26 s on 16 vCPUs (Intel Xeon).", "melt and quench of the insulator on the channel with PET-MAD, 10 runs (219 atoms): 432 to 1,311 s each on 16 vCPUs (AMD EPYC, Intel Xeon).", "r²SCAN relaxation of the stack in our DFT code, 10 runs (219 atoms): 181 to 573 s each on 16 vCPUs (Intel Xeon).", "melt, quench and vibrations of the glass with PET-MAD, on its energy's gradient, 6 runs (103 atoms): 3,541 to 3,720 s each on 4 vCPUs (AMD EPYC).", "r²SCAN relaxation of the glass in our DFT code, 6 runs (103 atoms): 161 to 478 s each on 16 vCPUs (AMD EPYC).", "levels of the glass in our DFT code, once with HSE06 and twice with dielectric-dependent PBE0, 6 runs (103 atoms): 294 to 560 s each on 16 vCPUs (AMD EPYC, Intel Xeon)."]}